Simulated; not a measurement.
{"formula": "LaZrTe3", "space_group": "C2/m", "property": "magnetic moments under pressure", "method": {"name": "r²SCAN+rVV10, from cells of slightly less and more volume with the shape and atoms relaxed, at 0 K", "program": "dft", "known_error": "In our tests of r²SCAN on three strongly magnetic metals, the net moment's fall with pressure was within 12% of the measured one in two of them, but three times too small in YFe₂, and in 29 crystals whose d ln m/d ln V was 1 or more, another meta-GGA found no magnetic order in half, and typically differed by a factor of two in the rest."}, "notes": ["The values leave out spin–orbit coupling.", "The remaining notes are on the crystal's structure and ground state.", "r²SCAN+rVV10 can give a metal moments that are too large, or that the real one lacks, and can choose the wrong order."], "caution": "The crystal's structure or ground state is in some doubt; see the notes after the results.", "structure": {"cell": {"a": 15.658, "b": 4.202, "c": 11.575, "beta": 125.22}, "sites": [["La", "4i", 0.0867, 0, 0.4174], ["Zr", "4i", 0.2522, 0, 0.8782], ["Te", "4i", 0.1007, 0, 0.9476], ["Te", "4i", 0.3304, 0, 0.6987], ["Te", "4i", 0.3884, 0, 0.3315]], "relaxed_in": "r²SCAN+rVV10", "starting_structure": "a calculated one from the Alexandria database"}, "values": {"log_moment_slope_with_log_volume": 0.55, "hydrostatic_bulk_modulus_GPa": 48.2}, "ground_state": {"method": "r²SCAN+rVV10", "program": "dft", "energy_above_hull_meV_per_atom": 64, "magnetic_order": "antiferromagnetic", "kind_of_order_is_decided_in_this_method": false}, "notes_on_the_results": {"notes": ["With 2% less and more volume (steps of 0.02 in ln V), and the shape and atoms relaxed, in the same magnetic order, the pressure changes by +1.01 and −0.92 GPa, which is a bulk modulus of 48.2 GPa. Each 1% of volume changes a by 0.38%, b by 0.29% and c by 0.28%, and the angles too.", "The integral of the spin density's size, which is 0.19 μB per atom, changes by −1.13% when squeezed and by +1.06% when stretched, so d ln m/d ln V is 0.55.", "The remaining notes are on the crystal's structure and ground state.", "The magnetic order is undecided, since the lowest states are too close to rank with confidence."]}, "run_times": {"this_property": ["r²SCAN+rVV10 relaxation in a fixed cell, 9 runs (20 atoms, 150 k-points, spin-polarised): from 1.9 min (3 steps) to 3.2 min (5 steps) on 16 vCPUs (Intel Xeon), summing to 23 min."]}}